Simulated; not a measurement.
{"property": "adsorption energy", "adsorbate": "BuNH2", "adsorbate_name": "butylamine", "adsorbate_formula": "C4H11N", "surface": "dried amorphous SiO₂, with strained, exposed Si and 1.4 free OH per nm²", "series": ["Adsorption of ammonia and the primary amines, RNH2, on dried amorphous SiO₂, with strained, exposed Si and 1.4 free OH per nm², changing the group R", "Adsorption of butyl compounds, BuX, on dried amorphous SiO₂, with strained, exposed Si and 1.4 free OH per nm², changing the head group X", "Adsorption of BuNH2 on amorphous SiO₂, changing how the surface is ended"], "definition": "The energy of the slab with one adsorbate, less those of the relaxed clean slab and the free adsorbate, so that a negative one means binding. It has no zero-point, thermal or spin–orbit term.", "method": "Plane-wave PAW DFT, with a dipole correction and Gaussian smearing of 0.01 eV, extrapolated to none. r²SCAN+rVV10 relaxed the slabs at a cutoff of 570 eV with the Γ point. rev-vdW-DF2, RPBE-D3, HSE06-D3 and ωB97M-V are self-consistent single points on those structures, at 510 eV (570 for ωB97M-V). D3 is the dftd3 library's, with zero damping for RPBE and Becke–Johnson damping for HSE06. The free adsorbate is in a box, at Γ, relaxed from a conformer that the learned potential OrbMol chose. The DFT code's cutoffs are the middle of a smooth edge, and its single points have its search for lower electronic states. The slab's runs have no spin, and that with the adsorbate was tested for a magnetic state.", "slab": "The slab was cut from a glass that the learned potential PET-MAD-S 1.6 quenched from the melt, and that r²SCAN+rVV10 relaxed to zero stress. Its lower part is held, and the cut bonds there are capped with H or OH. That potential chose which silanols to condense, and annealed the top, and r²SCAN+rVV10 then chose among several forms. Its cell has 58 O, 29 Si and 8 H, and one adsorbate on one side, which is 0.69 per nm².", "search": "The learned potential PET-MAD with D3 and another learned potential proposed poses from 240 starts and 48 further moves. DFT took a few steps in 10 trials, and went on to relax 4. The search was for the whole molecule, and didn't look for its reactions, whose products may lie much lower. Starts were put in contact, so a barrier may lie between the gas and a structure here.", "known_errors": "Against 14 measured energies of small molecules on hydroxylated silica, r²SCAN+rVV10 failed our check. It missed them by 0.51 eV on average (95% of their mean), mostly binding too strongly, and changes between like cases by 0.30 eV (326%). The other methods' errors in the energies were 83% in rev-vdW-DF2, 78% in RPBE-D3, 101% in HSE06-D3 and 93% in ωB97M-V. All but one of those cases set a powder against the best site of a small patch of glass, which has deep hollows and strained Si. They leave out additions across a Si–O bond, by a rule made after the first results. On quartz, the one crystal, r²SCAN+rVV10's error was 5%. In 76 adsorptions of molecules on silicon and, less often, its oxide and nitride, mostly weak ones, the mean differences from our values corrected to CCSD(T) were 8% (0.05 eV) for r²SCAN+rVV10, 10% for rev-vdW-DF2, 12% for ωB97M-V, 15% for RPBE-D3 and 17% for HSE06-D3. In 70 random cases, two searches that were at least as thorough as this one differed by over 0.05 eV in five (by up to 1.2 eV, or about 50%), and in a sixth only one of them found a minimum with the molecule whole. So a lower structure is missed in a few per cent or more. In 25 cases, 1.3 to 2 times the area moved the energy by 0.02 eV on average (1%), and 0.19 at most. In 27 cases on nine crystalline faces, a slab half as thick again moved it by 0.01 eV on average (1%) and 0.08 at most, but on rutile TiO₂(110) the thickness moved it by up to 0.3 eV (12%). ", "notes": ["This is one patch of 1.5 nm² of one glass, whose sites differ from each other and from other patches'. It has strained small rings, and hollows about 5 Å deep. Its two silanols are a vicinal pair, with no hydrogen bond. One top Si is strongly flattened, and may be unusually reactive.", "The energies here count from a higher, metastable form."], "in_r²SCAN+rVV10": {"geometry": {"about": "A bond here is a distance within 0.4 Å of the sum of two covalent radii, or 0.3 Å with H.", "binding": "Its N is bonded to 1 Si of the surface.", "bonds_to_the_surface": {"adsorbate N (which had bonds to 1 C and 2 H) to surface Si (which had bonds to 4 O)": {"ang": [1.89], "bond_index_ICOBI": [0.52]}}, "height_of_its_lowest_C_over_the_outermost_O_ang": 0.24, "its_most_changed_bonds_free_and_adsorbed_ang": {"C–N": [[1.461, 1.504]], "C–C": [[1.526, 1.516], [1.524, 1.527], [1.523, 1.521]]}, "angles_free_and_adsorbed_deg": {"at its bonded N": [[106.0, 109.8, 109.9], [108.0, 108.6, 109.8]]}, "largest_move_in_the_slab_but_for_H_ang": {"O": 0.39}, "shortest_distance_to_its_periodic_images_ang": 6.08}, "parts_of_the_energy_eV": {"straining_the_slab": 1.02, "straining_the_adsorbate": 0.09, "between_its_periodic_images_without_the_slab": 0.0, "joining_the_two_in_those_shapes": -3.23}, "rVV10's_term_within_the_whole_eV": -0.38, "bader_charges_e": {"net_on_the_adsorbate's_atoms": 0.08, "at_its_closest_bonds_before_and_after": {"adsorbate N (which had bonds to 1 C and 2 H)": [-1.04, -1.26], "surface Si (which had bonds to 4 O)": [3.31, 3.32]}}, "dipole_of_the_free_adsorbate_debye": 1.37, "shift_of_the_vacuum_level_on_adsorption_eV": -1.01, "structure": {"about": "In Å, from the slab's nearest atom, with z along the outward normal.", "cell_ang": [[12.048, 0.0, 0.0], [-0.184, 12.041, 0.0], [0.0, 0.0, 31.0]], "adsorbate": ["C 5.54 1.28 1.57", "C 4.13 1.55 2.07", "C 3.11 0.53 1.58", "C 1.74 0.85 2.15", "N 0.70 -0.16 1.75", "H 5.89 0.30 1.87", "H 5.59 1.33 0.48", "H 6.24 2.02 1.96", "H 4.12 1.56 3.17", "H 3.80 2.54 1.75", "H 3.42 -0.48 1.88", "H 3.06 0.54 0.49", "H 1.79 0.86 3.24", "H 1.39 1.82 1.81", "H 1.07 -1.10 1.87", "H -0.11 -0.06 2.36"], "nearest_atoms_of_the_slab": ["Si 0.00 0.00 0.00", "O 0.96 -1.39 -0.46", "H 3.46 4.97 1.87", "O -0.74 1.47 0.54", "O 2.59 4.75 1.52", "O 1.00 0.98 -0.95", "O 3.15 -0.65 -1.92", "O 4.74 1.43 -2.12", "O 5.65 -0.90 -1.12", "O -1.52 -0.84 0.14", "O 7.67 -1.39 0.51", "O 8.79 1.11 0.48", "Si 4.67 -0.21 -2.22", "Si 2.12 -1.84 -1.50", "Si 6.43 -2.10 -0.35", "O 5.27 -2.98 0.49", "Si 1.06 1.72 -2.37", "Si 8.93 -0.45 -0.08", "O 2.40 2.61 -2.51", "O 4.40 4.12 -1.69", "Si -2.07 2.27 0.20", "Si 4.00 2.80 -2.61", "O 3.10 -3.04 -0.94", "O -1.79 3.78 0.83"]}}, "orbital_levels_from_the_vacuum_eV": {"about": "A thin slab's edges differ from a thick crystal's, and may be those of either face. An empty level within 1.2 eV of the vacuum is left out.", "r²SCAN+rVV10": {"clean_slab_over_the_whole_zone": {"highest_filled": -8.0, "lowest_empty": -2.19}, "free_adsorbate": {"highest_filled": -5.62}, "with_the_adsorbate_on_the_mesh": {"highest_filled": -6.59, "lowest_empty": -1.21, "shares_of_those_on_the_adsorbate": [0.01, 0.14]}}, "HSE06": {"clean_slab_over_the_whole_zone": {"highest_filled": -8.93, "lowest_empty": -2.01}, "free_adsorbate": {"highest_filled": -6.42}, "with_the_adsorbate_on_the_mesh": {"highest_filled": -7.48, "shares_of_those_on_the_adsorbate": [0.01]}}}, "runs_below": "They are those on the slab with its adsorbate, and any that ran out of memory. The references' had like inputs, and are left out with their warnings. The first steps were stopped after six on purpose, which the DFT code can call a failure.", "run_times": ["relaxations with a learned potential, and not DFT (111 atoms): 36 s on one shared H100.", "search for poses with the learned potential PET-MAD-S 1.6.0 and D3 (111 atoms): 1,595 s on 16 vCPUs (AMD EPYC).", "r²SCAN+rVV10 first steps from several poses in the DFT code, 3 runs (111 atoms): 198 to 630 s each on 8 vCPUs (AMD EPYC, Intel Xeon).", "r²SCAN+rVV10 relaxation, 4 runs (111 atoms): 30 to 202 s each on 8 vCPUs (AMD EPYC).", "r²SCAN+rVV10 single point, 2 runs (111 atoms): 131 to 196 s each on 8 vCPUs (AMD EPYC).", "rev-vdW-DF2 and RPBE single points (111 atoms): 79 s on 8 vCPUs (Intel Xeon).", "HSE06 single point (111 atoms): 1,434 s on 8 vCPUs (Intel Xeon).", "run in the DFT code that needed more memory: 671 s on 8 vCPUs (Intel Xeon).", "ωB97M-V single point (111 atoms): 330 s on 16 vCPUs (AMD EPYC)."]}